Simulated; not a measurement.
{"formula": "GaSiTe3", "space_group": "P-31m", "property": "spin–orbit splittings at the band edges", "method": {"name": "r²SCAN with spin–orbit coupling", "program": "dft", "known_error": "In our tests on 11 semiconductors with no atom heavier than tellurium, r²SCAN's split-off energies were typically 5% under the measured ones (in Carrier and Wei, arXiv:cond-mat/0403409), while its gaps are usually too narrow, and its spin splittings have had only one test against measurement (Sakano et al., arXiv:1205.3005)."}, "notes": ["The bands, and so the gap, were made self-consistent with spin–orbit coupling, with no atom moved.", "The crystal has an inversion, which with time reversal keeps every level twofold, so no band's spins are split.", "Coordinates of k are in the reciprocal axes of the conventional cell.", "The remaining notes are on the crystal's structure and ground state.", "The ground state's two gaps alone don't show whether spin–orbit coupling has inverted the bands.", "With spin–orbit coupling a gap in r²SCAN+rVV10 is usually too narrow, unless the bands are inverted, so it needn't be nearer the real one than the gap without."], "caution": "Some of these results are doubtful; see the notes after them.", "values": {"r²SCAN_gap_without_the_coupling_eV": 0.33, "r²SCAN_gap_with_the_coupling_eV": 0.17, "valence_top_at": "A", "conduction_bottom_at": "near k = (0.64, −0.28, 0.31)", "valence_spin_splitting_meV": 0, "valence_spin_splitting_coefficient_α_eV_Å": 0, "conduction_spin_splitting_meV": 0, "conduction_spin_splitting_coefficient_α_eV_Å": 0}, "structure": {"cell": {"a": 6.887, "c": 7.111}, "sites": [["Ga", "2c", "1/3", "2/3", 0], ["Si", "2e", 0, 0, 0.1615], ["Te", "6k", 0.3515, 0, 0.2524]], "relaxed_in": "r²SCAN+rVV10", "starting_structure": "a calculated one from the Alexandria database"}, "ground_state": {"method": "r²SCAN+rVV10", "program": "dft", "energy_above_hull_meV_per_atom": 51, "magnetic_order": "none"}, "notes_on_the_results": {"notes": ["In so narrow a gap the coupling may have inverted the bands, which this calculation doesn't check.", "Without the coupling, neither edge is a threefold level that lies clear of the other bands, so no split-off energy is given.", "The remaining notes are on the crystal's structure and ground state.", "In r²SCAN+rVV10, a gap as narrow as this crystal's is often half the real one, or less."]}, "run_times": {"this_property": ["r²SCAN single point, 2 runs (10 atoms): 8 s (4×4×4 k-mesh) and 12 s (150 k-points) on 4 vCPUs (AMD EPYC).", "r²SCAN single point with band energies, 4 runs (10 atoms, 96 k-points): from 10 s (bands at 21 k-points) to 18 s (bands at 63 k-points) on 4 vCPUs (AMD EPYC), summing to 63 s.", "r²SCAN+SOC single point with band energies (10 atoms, 4×4×4 k-mesh, with a search for the band edges over many further k-points): 20 s on 16 vCPUs (AMD EPYC).", "Together these used 11 vCPU-minutes."]}}